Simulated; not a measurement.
{"formula": "CsLiSrBr4", "space_group": "P2_1/m", "property": "band gap", "method": {"name": "HSE06, without phonons or spin–orbit coupling, but for the values that name the coupling", "program": "dft"}, "structure": {"cell": {"a": 6.969, "b": 7.304, "c": 9.746, "beta": 110.77}, "sites": [["Cs", "2e", 0.2485, 0.25, 0.4399], ["Li", "2e", 0.7124, 0.25, 0.816], ["Sr", "2e", 0.2728, 0.25, 0.948], ["Br", "2e", 0.9052, 0.25, 0.6503], ["Br", "2e", 0.9334, 0.25, 0.0738], ["Br", "4f", 0.4719, 0.5072, 0.785]], "relaxed_in": "r²SCAN+rVV10", "starting_structure": "a calculated one from the Alexandria database"}, "values": {"band_gap_eV": 5.43, "gap_type": "direct", "valence_top_at": "Γ", "conduction_bottom_at": "Γ", "least_direct_gap_eV": 5.43, "band_gap_with_spin_orbit_eV": 5.35}, "ground_state": {"method": "r²SCAN+rVV10", "program": "dft", "energy_above_hull_meV_per_atom": 25, "band_gap_eV": 4.87, "magnetic_order": "none"}, "notes_on_the_results": {"notes": ["The gap with spin–orbit coupling is HSE06's, less the 0.08 eV that the coupling takes from the gap in r²SCAN on this structure."], "on_the_method": {"known_error": "In our tests on ten ionic halides to which it gave 4 to 6 eV, HSE06 was 1.1 to 2.6 eV narrower than the measured band gap."}}, "run_times": {"this_property": ["HSE06 single point with band energies (14 atoms, 12 k-points, bands at 7 k-points): 18 s on 16 vCPUs (Intel Xeon).", "r²SCAN single point (14 atoms, 24 k-points): 14 s on 4 vCPUs (Intel Xeon).", "r²SCAN single point (14 atoms, 90 k-points): 10 s on 16 vCPUs (Intel Xeon).", "r²SCAN single point with band energies (14 atoms, 24 k-points, bands at 73 k-points): 30 s on 16 vCPUs (Intel Xeon).", "r²SCAN single point with band energies (14 atoms, 24 k-points, bands at 5 k-points): 14 s on 4 vCPUs (Intel Xeon).", "r²SCAN+SOC single point with band energies (14 atoms, 24 k-points, with a search for the band edges over many further k-points): 18 s on 16 vCPUs (Intel Xeon).", "Together these used 22 vCPU-minutes.", "Of these, the runs added for a study of the band edges with spin–orbit coupling (methods run: r²SCAN, r²SCAN+SOC) used 17 vCPU-minutes.", "A calculation may also rest on runs that weren't added for it."]}}